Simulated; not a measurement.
{"formula": "Y2TiZnAs2O2", "space_group": "P-4m2", "property": "band gap", "method": {"name": "HSE06, without phonons or spin–orbit coupling", "program": "dft", "known_error": "In our tests HSE06 left no gap in two magnets that are measured to have one of about 1 eV or more."}, "notes": ["The calculation keeps the crystal's symmetry, so it could miss a gap that needs orbitals or charges to order, or atoms to pair."], "caution": "The crystal's structure or ground state is in some doubt; see the notes after the results.", "values": {"band_gap_eV": 0.0, "sizes_of_the_largest_moments_within_atomic_spheres_μB": {"Ti": 0.89}}, "structure": {"cell": {"a": 3.943, "c": 8.87}, "sites": [["Y", "2g", 0, 0.5, 0.3786], ["Ti", "1a", 0, 0, 0], ["Zn", "1b", 0.5, 0.5, 0], ["As", "2g", 0, 0.5, 0.8185], ["O", "1c", 0.5, 0.5, 0.5], ["O", "1d", 0, 0, 0.5]], "relaxed_in": "r²SCAN", "starting_structure": "a calculated one from the Open Quantum Materials Database"}, "ground_state": {"method": "r²SCAN", "program": "dft", "energy_above_hull_meV_per_atom": 108, "band_gap_eV": 0.0, "magnetic_order": "antiferromagnetic"}, "notes_on_the_results": {"notes": ["The remaining notes are on the crystal's structure and ground state.", "Only some starts reach its moments, and DFT often gives such a metal moments that the real one lacks, so this one's may not be real."]}, "run_times": {"this_property": ["HSE06 single point with band energies (16 atoms, 72 k-points, bands at 10 k-points, spin-polarised): 5.5 min on 16 vCPUs (Intel Xeon).", "PBEsol+U single point, 2 runs (16 atoms, 8 k-points, spin-polarised): 6 to 7 s each on 4 vCPUs (AMD EPYC).", "PBEsol+U search for the lowest filling of the orbitals (16 atoms, 8 k-points, spin-polarised, light settings): 23 s on 4 vCPUs (AMD EPYC).", "HSE06 single point (16 atoms, 72 k-points, spin-polarised): 93 s on 16 vCPUs (AMD EPYC).", "Together these used 1.9 vCPU-hours."]}}